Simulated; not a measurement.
{"material": "amorphous La₃₁Ti₃₀Ta₂₈W₁₁ oxide", "family": "optical oxide films and glasses", "design": {"base": "Ti", "second": "Ta", "second_percent": 28, "third": "W", "third_percent": 11, "fourth": "La", "fourth_percent": 31}, "nominal_atomic_percent": {"La": 10.02, "O": 67.69, "Ta": 9.05, "Ti": 9.69, "W": 3.55}, "method": "One cell of this glass, which learned potentials quenched from the melt and DFT then relaxed. One cell's values scatter about the glass's. Springs kept the hot anions from pairing. So fast a quench leaves more disorder than a real glass has, and the composition may really crystallise or unmix. VASP then calculated the cells in r²SCAN+rVV10 at one k-point, without spin. A cell counts as relaxed if no force is over 0.15 eV/Å. A learned potential proposes how the ions follow a strain or a field, and directions in which it slides are pinned. That can leave one cell's modulus a fifth too high. The moduli are Voigt's averages, an upper bound. Neighbours are counted within 1.32 times the cation's usual distance to its three nearest anions, and their means are over the cations. The mean bond length averages each kind of bond's median. The formation energy is from the elements' crystals and molecules, whose runs had their own cutoff and k-meshes, with no correction. The electrons' responses are plain r²SCAN's. The spectrum is of independent electrons on a finer mesh, with the empty bands raised by HSE06's shift. Tauc's line is fitted where α is 30,000 to 200,000 per cm, and no gap is given where it ends well below the cells' lowest transitions. The index is at 633 nm, from ε∞ in a finite field, with that spectrum's dispersion.", "check_against_measurements": {"summary": "Against measurements on dense films and bulk glasses of oxides and oxynitrides, this method's mean error, and its root-mean-square error in a change, were: density 1% low and 5% (45 cases); Young's modulus 18% low and 21% (29 cases); index 1% high and 3% (34 cases); dielectric constant κ 3% low and 37% (76 cases); Tauc gap 13% low and 23% (31 cases, and 1 with no value). Over amorphous materials of all sorts, they were 1% high and 2% for 50 bond lengths, and 1% high and 13% for 53 coordination numbers. No formation energy or thermal conductivity was compared.", "properties": {"density": {"bar": "met", "least_change_taken_as_resolved": "12%"}, "Young's modulus": {"bar": "missed, with an error in a change of 21% (23% among films), against a bar of 11% and 64% for predicting no change", "least_change_taken_as_resolved": "26%"}, "refractive index": {"bar": "missed, with an error in a change of 4.1% among films, against a bar of 3.5% and 19% for predicting no change", "least_change_taken_as_resolved": "7%"}, "dielectric constant κ": {"bar": "missed, with an error in a change of 37% (45% among films), against a bar of 15% and 90% for predicting no change", "least_change_taken_as_resolved": "57%"}, "Tauc gap": {"bar": "missed, with an error in a change of 23%, against a bar of 9% and 39% for predicting no change", "least_change_taken_as_resolved": "26%"}, "mean bond length": {"bar": "missed, with an error in a change of 2.7% among films, against a bar of 2% and 22% for predicting no change", "least_change_taken_as_resolved": "4%"}, "mean coordination number": {"bar": "missed, with an error in a change of 13% (15% among films), against a bar of 10% and 69% for predicting no change", "least_change_taken_as_resolved": "17%"}}}, "known_limit": "In the comparison with measurements, five of nine films with much La or Zr had a calculated κ of 1.6 to 1.8 times the measured one, though two of LaLuO₃ had a third too little. So a rise in κ that comes from adding either may not be real.", "atoms_in_the_cell": {"La": 10, "O": 67, "Ta": 8, "Ti": 10, "W": 4}, "density_g_per_cm3": 6.26, "youngs_modulus_gpa": 80.062, "mean_coordination": 6.125, "mean_bond_length_angstrom": 2.137, "formation_energy_ev_per_atom": -3.255, "static_dielectric_constant": 22.996, "refractive_index": 2.138, "tauc_gap_ev": 4.385, "bulk_modulus_gpa": 82.62, "shear_modulus_gpa": 29.907, "electronic_dielectric_constant": 4.377, "hse06_gap_between_levels_at_gamma_ev": 4.146, "failures": [], "structure_from_the_learned_potential": {"cubic_cell_side_angstrom": 11.155, "positions_angstrom": {"La": [[6.472, 8.134, 4.202], [4.914, 11.09, 1.915], [7.214, 4.87, 1.594], [0.253, 0.11, 3.397], [6.038, 1.846, 9.589], [8.605, 9.153, 1.295], [9.228, 5.895, 7.38], [1.664, 5.47, 5.953], [4.717, 8.071, 0.257], [0.1, 4.21, 2.912]], "O": [[7.619, 10.015, 5.475], [5.515, 3.224, 4.751], [2.312, 3.656, 7.516], [7.052, 8.69, 10.314], [0.531, 1.999, 8.353], [4.041, 7.346, 4.055], [7.452, 5.058, 5.786], [8.635, 6.799, 0.579], [2.916, 9.24, 2.124], [1.226, 7.904, 3.706], [2.278, 5.668, 9.533], [3.749, 1.863, 2.972], [9.832, 4.715, 9.782], [2.451, 8.785, 8.568], [4.809, 4.192, 1.744], [4.452, 10.032, 7.644], [6.613, 1.176, 2.613], [2.441, 3.177, 10.697], [8.03, 3.631, 3.535], [6.248, 9.064, 1.975], [10.848, 5.892, 4.621], [8.933, 7.748, 3.205], [3.122, 6.653, 1.686], [8.638, 9.094, 8.026], [9.088, 11.03, 2.708], [10.881, 7.283, 10.02], [7.304, 3.974, 10.346], [0.278, 6.412, 1.468], [10.755, 2.289, 11.034], [4.221, 10.23, 10.528], [0.153, 1.433, 5.928], [3.238, 6.588, 7.186], [8.102, 1.6, 4.86], [5.908, 6.122, 0.046], [3.39, 1.717, 5.705], [5.528, 0.517, 5.896], [3.659, 4.895, 4.668], [4.817, 4.213, 9.056], [2.299, 10.734, 4.457], [6.995, 0.106, 10.697], [9.697, 4.44, 1.058], [1.604, 3.242, 4.976], [9.361, 10.197, 10.361], [10.542, 9.518, 4.986], [10.349, 2.145, 3.024], [9.085, 7.667, 5.822], [9.807, 3.648, 6.736], [6.953, 0.037, 8.169], [7.365, 6.158, 8.549], [5.641, 7.831, 6.452], [2.279, 0.157, 7.193], [3.797, 1.388, 8.963], [8.299, 2.38, 0.93], [2.038, 8.057, 10.945], [5.911, 6.137, 2.983], [0.461, 6.743, 7.549], [4.674, 1.854, 0.458], [4.877, 7.426, 9.076], [1.802, 1.447, 1.324], [4.647, 9.949, 4.259], [0.053, 9.326, 1.679], [1.549, 0.009, 10.053], [8.956, 2.166, 9.135], [7.168, 2.489, 6.918], [2.485, 4.102, 2.625], [3.051, 8.91, 6.006], [9.219, 0.28, 6.938]], "Ta": [[4.061, 5.598, 2.893], [2.896, 8.827, 4.062], [3.783, 10.908, 5.874], [8.378, 1.602, 2.87], [10.084, 1.948, 7.388], [3.152, 10.791, 9.107], [1.364, 8.028, 1.522], [1.388, 7.281, 9.12]], "Ti": [[1.303, 1.647, 10.812], [10.267, 7.676, 4.358], [1.723, 1.92, 6.703], [7.226, 0.558, 6.369], [3.018, 4.037, 9.135], [6.213, 5.416, 9.594], [3.347, 3.039, 4.34], [9.15, 9.55, 6.289], [3.494, 2.825, 1.362], [10.116, 6.073, 0.096]], "W": [[4.254, 8.033, 7.499], [7.176, 3.399, 5.254], [9.202, 3.176, 10.655], [7.828, 10.042, 9.497]]}}, "structure_relaxed_by_dft": {"cubic_cell_side_angstrom": 11.076, "positions_angstrom": {"La": [[6.555, 8.047, 4.221], [4.965, 11.076, 1.989], [7.228, 4.786, 1.582], [0.368, 0.064, 3.177], [5.635, 1.449, 9.485], [8.628, 9.073, 1.213], [9.053, 6.021, 7.437], [1.793, 5.525, 5.883], [4.828, 8.031, 0.307], [0.157, 4.172, 2.884]], "O": [[7.649, 9.938, 5.357], [5.701, 3.138, 4.863], [2.228, 3.697, 7.445], [7.151, 8.521, 10.255], [0.237, 2.269, 8.013], [4.039, 7.289, 4.122], [7.276, 5.234, 5.707], [8.57, 6.671, 0.544], [2.972, 9.216, 2.068], [1.268, 7.901, 3.617], [2.186, 5.475, 9.498], [3.779, 1.88, 3.087], [9.668, 4.625, 9.672], [2.201, 8.85, 8.455], [4.9, 4.127, 1.878], [4.286, 10.195, 7.602], [6.621, 1.281, 2.707], [2.389, 3.359, 10.996], [8.132, 3.646, 3.576], [6.297, 9.057, 1.968], [10.892, 5.857, 4.531], [8.935, 7.662, 3.103], [3.153, 6.648, 1.723], [8.62, 8.789, 7.926], [9.062, 10.886, 2.723], [10.822, 7.134, 9.887], [7.224, 3.723, 10.363], [0.33, 6.326, 1.41], [10.847, 2.303, 10.847], [4.033, 10.432, 10.275], [11.062, 1.51, 5.692], [3.137, 6.69, 7.408], [8.281, 1.575, 4.924], [5.728, 5.943, 11.015], [3.407, 1.809, 5.867], [5.509, 0.558, 5.785], [3.852, 4.873, 4.74], [4.687, 3.869, 9.002], [2.306, 10.731, 4.407], [6.921, 11.065, 10.564], [9.657, 4.337, 1.041], [1.67, 3.268, 4.953], [9.358, 10.154, 10.174], [10.541, 9.407, 4.955], [10.383, 2.082, 2.926], [8.995, 7.583, 5.677], [9.346, 3.754, 6.357], [6.847, 10.922, 8.024], [7.066, 5.894, 8.438], [5.585, 7.895, 6.442], [2.103, 0.265, 7.143], [2.929, 1.657, 9.259], [8.41, 2.187, 0.944], [2.142, 7.932, 10.791], [5.937, 6.238, 2.826], [0.427, 6.636, 7.44], [4.66, 1.868, 0.508], [4.799, 7.923, 9.077], [1.91, 1.326, 1.414], [4.643, 9.908, 4.245], [0.106, 9.229, 1.551], [1.19, 10.98, 10.125], [8.909, 2.05, 9.018], [7.309, 2.373, 6.949], [2.577, 4.178, 2.712], [2.977, 8.93, 5.97], [9.173, 0.146, 6.991]], "Ta": [[4.113, 5.599, 2.932], [2.944, 8.812, 3.995], [3.718, 10.941, 5.829], [8.434, 1.564, 2.91], [9.735, 2.011, 7.032], [2.659, 10.687, 9.025], [1.428, 7.915, 1.44], [1.423, 7.119, 8.999]], "Ti": [[1.479, 1.625, 10.813], [10.249, 7.593, 4.279], [1.522, 2.039, 6.591], [7.191, 0.503, 6.276], [2.887, 3.77, 9.147], [6.122, 4.996, 9.564], [3.511, 3.036, 4.454], [9.172, 9.458, 6.217], [3.518, 2.89, 1.449], [10.053, 5.934, 0.058]], "W": [[4.179, 8.19, 7.447], [7.364, 3.507, 5.325], [9.186, 2.999, 10.531], [7.836, 9.871, 9.332]]}}, "run_times": ["melt and quench on the learned potential PET-MAD-S 1.6 (with VASP's single points, to correct its pressure), 6 runs (99 to 102 atoms): 10,199 to 24,884 s each on 4 vCPUs (AMD EPYC).", "r²SCAN+rVV10 relaxation in VASP, 6 runs (99 to 102 atoms): 2,415 to 6,664 s each on 16 vCPUs (AMD EPYC, Intel Xeon).", "r²SCAN response to a field in VASP, 4 runs (99 to 102 atoms): 2,622 to 5,428 s each on 16 vCPUs (AMD EPYC, Intel Xeon).", "r²SCAN+rVV10 force constants in VASP, 4 runs (99 to 102 atoms): 816 to 2,669 s each on 16 vCPUs (AMD EPYC, Intel Xeon).", "r²SCAN+rVV10 elastic constants in VASP, 6 runs (99 to 102 atoms): 1,166 to 5,712 s each on 16 vCPUs (AMD EPYC, Intel Xeon).", "HSE06 levels in VASP, 4 runs (99 to 102 atoms): 395 to 686 s each on 16 vCPUs (AMD EPYC).", "r²SCAN optical spectrum in VASP, 4 runs (99 to 102 atoms): 818 to 1,493 s each on 16 vCPUs (AMD EPYC, Intel Xeon).", "a step, with no result: 4,790 s on 16 vCPUs (Intel Xeon)."]}